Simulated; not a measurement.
{"formula": "CsK2InBr6", "space_group": "R3", "property": "spin–orbit splittings at the band edges", "method": {"name": "r²SCAN with spin–orbit coupling", "program": "dft", "known_error": "In our tests on 11 semiconductors with no atom heavier than tellurium, r²SCAN's split-off energies were typically 5% under the measured ones (in Carrier and Wei, arXiv:cond-mat/0403409), while its gaps are usually too narrow, and its spin splittings have had only one test against measurement (Sakano et al., arXiv:1205.3005)."}, "notes": ["The bands, and so the gap, were made self-consistent with spin–orbit coupling, with no atom moved.", "Coordinates of k are in the reciprocal axes of the conventional cell.", "The remaining notes are on the crystal's structure and ground state.", "The gap of a halide in r²SCAN+rVV10 is typically 25 to 35% too narrow, by our tests."], "values": {"r²SCAN_gap_without_the_coupling_eV": 3.42, "r²SCAN_gap_with_the_coupling_eV": 3.34, "valence_top_at": "near k = (0.33, 0.17, 0.67)", "conduction_bottom_at": "Γ", "valence_spin_splitting_meV": 37, "valence_spin_splitting_coefficient_α_eV_Å": 0.18, "conduction_spin_splitting_meV": 0, "conduction_spin_splitting_coefficient_α_eV_Å": "under 0.05"}, "structure": {"cell": {"a": 8.061, "c": 20.679}, "sites": [["Cs", "3a", 0, 0, 0], ["K", "3a", 0, 0, 0.199], ["K", "3a", 0, 0, 0.7204], ["In", "3a", 0, 0, 0.5172], ["Br", "9b", 0.0647, 0.3806, 0.1111], ["Br", "9b", 0.079, 0.6878, 0.2637]], "relaxed_in": "r²SCAN+rVV10", "starting_structure": "a calculated one from the Alexandria database"}, "ground_state": {"method": "r²SCAN+rVV10", "program": "dft", "energy_above_hull_meV_per_atom": 69, "magnetic_order": "none"}, "notes_on_the_results": {"notes": ["Without the coupling, the valence edge at the zone-boundary point k = (0.5, 0, 0.5) has three levels within 120 meV. With it, the second pair of levels there lies 84 meV lower than the first, and the third 249 meV lower. The closest fit to one threefold level has a split-off energy of 190 meV. That doesn't count as a value, since without the coupling another level lies only 139 meV beyond them, and may be among those pairs.", "Without the coupling, the conduction edge isn't a threefold level that lies clear of the other bands, so it gets no split-off energy.", "Spins at the valence edge: the band's two branches lie 37 meV apart. The edge lies 0.158 Å⁻¹ from the zone-boundary point k = (0.5, 0, 0.5), where time reversal makes them meet, and 8.2 meV higher than the band there. Near that point they part by 2αk, with a linear coefficient α of 0.18 eV Å roughly along [2 −3 1], 0.05 along [3 −2 −3], and next to nothing at right angles to both. The spins keep mostly to one axis, roughly along [2 3 0]. Their component along it makes up 96% of their squared length, with each direction of k weighted by its splitting squared. The points that are equivalent to it, or nearly, have other axes, and over them all the share is 44%. Rashba's pattern makes up 49% of the spins' squared length, with the same weights.", "Spins at the conduction edge: the band's two branches lie within 1 meV of each other. Near Γ they have no splitting that is linear in k, or one with a coefficient under 0.05 eV Å. The fit gives about 0.015, which is too small to be resolved here."]}, "run_times": {"this_property": ["r²SCAN single point, 2 runs (10 atoms): 11 s (3×3×3 k-mesh) and 25 s (100 k-points) on 4 vCPUs (Intel Xeon).", "r²SCAN single point with band energies, 2 runs (10 atoms, 3×3×3 k-mesh): 27 s (bands at 25 k-points) and 35 s (bands at 43 k-points) on 4 vCPUs (Intel Xeon).", "r²SCAN+SOC single point with band energies (10 atoms, 3×3×3 k-mesh, with a search for the band edges over many further k-points): 28 s on 16 vCPUs (Intel Xeon).", "Together these used 14 vCPU-minutes."]}}